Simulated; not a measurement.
{"formula": "La4NiO8", "space_group": "Cmmm", "property": "relaxed structure and formation energy", "method": {"name": "r²SCAN", "program": "dft", "known_error": "On oxides and halides in our tests, it missed measured formation enthalpies by 0.07 eV per atom and volumes by 1% on average. Its competing phases and elements may have used any of our builds. Put on one zero, their energies agreed within 0.13 meV per atom in nine of ten, but about one magnetic run in fifty ended in another state."}, "notes": ["A learned potential took the relaxation's first steps, and DFT finished it. No distortion of lower symmetry was looked for, except any that an order of spins or orbitals brings, so the crystal may be unstable against one.", "The hull is built from a list of measured and predicted phases of these elements, in the same method. Most of those were relaxed by a learned potential and then loosely by DFT, which in a few left the potential's cell as it was.", "In our tests the cohesive energies of 22 transition metals missed by 0.4 eV per atom on average, and a compound carries its elements' errors in proportion.", "A label such as La1 counts that element's sites, in the structure's order.", "The formation energy is relative to double hcp La, ferromagnetic fcc Ni and O₂ molecules.", "Our list of phases has no other structure of this formula, so none was compared.", "The relaxed crystal is itself among the listed phases, one from the Materials Project."], "structure": {"cell": {"a": 5.306, "b": 12.715, "c": 5.313}, "sites": [["La", "4i", 0, 0.3675, 0], ["La", "4j", 0, 0.1336, 0.5], ["Ni", "2a", 0, 0, 0], ["O", "4i", 0, 0.1569, 0], ["O", "4j", 0, 0.3123, 0.5], ["O", "8o", 0.2483, 0, 0.2372]], "relaxed_in": "r²SCAN", "before_relaxation": {"source": "a calculated one from the Alexandria database", "space_group": "Cmmm", "cell": {"a": 5.33, "b": 12.737, "c": 5.336}, "sites": [["La", "4i", 0, 0.3674, 0], ["La", "4j", 0, 0.1339, 0.5], ["Ni", "2a", 0, 0, 0], ["O", "4i", 0, 0.1586, 0], ["O", "4j", 0, 0.3119, 0.5], ["O", "8o", 0.2492, 0, 0.2378]]}}, "values": {"formation_energy_eV_per_atom": -3.045, "energy_above_hull_meV_per_atom": 53, "cohesive_energy_eV_per_atom": 6.36, "band_gap_eV": 1.06, "gap_is_direct": true, "least_direct_gap_eV": 1.06, "density_g_per_cm3": 6.88, "volume_Å3_per_atom": 13.79, "magnetic_order": "none", "dimensions_of_bonding": 3, "is_polar": false, "nearest_neighbours_Å": {"Ni–O": 1.82, "La–O": 2.27}, "neighbours": {"La1": "9 O at 2.49 to 2.75 Å", "La2": "9 O (1 at 2.27 and 8 at 2.56 to 2.74 Å)", "Ni": "6 O (4 at 1.82 and 2 at 2.00 Å) [NiO₆ octahedron]", "O1": "1 Ni at 2.00 Å and 5 La (4 at 2.67 and 1 at 2.68 Å)", "O2": "5 La (1 at 2.27, 2 at 2.74 and 2 at 2.75 Å)", "O3": "1 Ni at 1.82 Å and 4 La (2 at 2.49 and 2 at 2.56 Å)"}, "shortest_distances_of_other_pairs_Å": {"La–Ni": 3.14, "La–La": 3.37}, "lowest_mixture_of_other_formulas": [{"formula": "La2O3", "space_group": "P-3m1", "share_of_atoms": 0.385, "formation_energy_eV_per_atom": -3.683, "structure_is_from": "the Materials Project"}, {"formula": "LaNiO3", "space_group": "R-3c", "share_of_atoms": 0.385, "formation_energy_eV_per_atom": -2.488, "structure_is_from": "the Materials Project"}, {"formula": "La2O2(O2)", "space_group": "C2/m", "share_of_atoms": 0.231, "formation_energy_eV_per_atom": -3.141, "structure_is_by_analogy": true}], "energy_above_that_mixture_meV_per_atom": 53}, "notes_on_the_results": {"notes": ["Through its 9 O, La1 shares faces with 5 La and 2 Ni, edges with 4 La, and corners with 8 La and 1 Ni. Through its 9 O, La2 shares faces with 5 La and 2 Ni, edges with 4 La, and corners with 8 La. Through its 6 O, Ni shares faces with 8 La, and corners with 2 La.", "No moments survive from a start with parallel spins.", "The band gap is direct, at the zone-boundary point k = (0, 0, 0.5). Here k is in the reciprocal axes of the conventional cell.", "At its size, the gap in r²SCAN is typically 20 to 40% too narrow, by our tests, and can be under half the real one."]}, "run_times": {"relaxation_and_ground_state": ["The learned potential PET-OMat, first guess at the structure, which DFT may not use (13 atoms): 14 s on 4 vCPUs (AMD EPYC).", "r²SCAN single point (13 atoms, 75 k-points, spin-polarised): 22 s on 4 vCPUs (Intel Xeon Platinum 8259CL).", "r²SCAN single point (13 atoms, 200 k-points): 2 s on one H100 GPU.", "r²SCAN relaxation (13 atoms, 120 k-points, 8 steps): 20 s on 4 vCPUs (Intel Xeon 6975P-C).", "r²SCAN single point with band energies, 2 runs (13 atoms, 75 k-points): 9 s (bands at 14 k-points) and 16 s (bands at 63 k-points) on 4 vCPUs (Intel Xeon).", "Together these used 5.4 vCPU-minutes and 2 s of an H100."]}}